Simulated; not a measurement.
{"formula": "CoAuS2", "space_group": "P2/c", "property": "band gap under pressure", "method": {"name": "r²SCAN, from cells of slightly less and more volume with the shape and atoms relaxed, at 0 K", "program": "dft", "known_error": "In our tests of r²SCAN on nine mostly stiff crystals without moments, the gap's dE/d ln V was on average 1.0 eV from the measured one and its dE/dP 7 meV per GPa, though a soft crystal's error per GPa can be many times that."}, "notes": ["The slopes leave out spin–orbit coupling, which can change them."], "caution": "The crystal's structure or ground state is in some doubt; see the notes after the results.", "structure": {"cell": {"a": 6.783, "b": 3.361, "c": 5.881, "beta": 97.93}, "sites": [["Co", "2e", 0, 0.249, 0.25], ["Au", "2b", 0.5, 0.5, 0], ["S", "4g", 0.1702, 0.2685, 0.9467]], "relaxed_in": "r²SCAN", "starting_structure": "a calculated one from the Alexandria database"}, "values": {"gap_slope_with_pressure_meV_per_GPa": -29.0, "gap_slope_with_log_volume_eV": 3.27, "least_direct_gap_slope_with_log_volume_eV": 3.37, "hydrostatic_bulk_modulus_GPa": 113}, "ground_state": {"method": "r²SCAN", "program": "dft", "energy_above_hull_meV_per_atom": 68, "band_gap_eV": 0.17, "band_gap_with_spin_orbit_eV": 0.12, "magnetic_order": "none"}, "notes_on_the_results": {"notes": ["With 1% less and more volume (steps of 0.01 in ln V), and the shape and atoms relaxed, the pressure changes by +1.16 and −1.10 GPa, which is a bulk modulus of 113 GPa. Each 1% of volume changes a by 0.17%, b by 0.45% and c by 0.38%, and the angles too.", "The r²SCAN gap changes by −33 meV when squeezed and by +32 meV when stretched, so dE/d ln V is 3.27 eV and dE/dP is −29.0 meV per GPa.", "The least direct gap changes by −34 meV when squeezed and by +33 meV when stretched, so its dE/d ln V is 3.37 eV and its dE/dP is −29.8 meV per GPa.", "The remaining notes are on the crystal's structure and ground state.", "The crystal lies 68 meV per atom above another structure of this formula, one from OQMD in space group R-3m.", "In r²SCAN, a gap as narrow as this crystal's is often half the real one, or less."]}, "run_times": {"this_property": ["r²SCAN relaxation in a fixed cell, 7 runs (8 atoms, 294 k-points): from 4 s (1 step) to 15 s (4 steps) on 16 vCPUs (Intel Xeon), summing to 56 s.", "r²SCAN single point with band energies, 3 runs (8 atoms, 180 k-points, bands at 259 k-points): 8 to 12 s each on 16 vCPUs (Intel Xeon), summing to 28 s.", "Together these used 22 vCPU-minutes."]}}